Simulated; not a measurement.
{"formula": "Cr(BF4)2", "space_group": "C2/m", "property": "Bader charges", "method": {"name": "r²SCAN+U+rVV10 (U = 1 eV on Cr), with Bader's analysis of the density", "program": "our DFT code", "known_error": "In our tests on over 100 crystals, our DFT code's and VASP's mean charges of an element differed by 0.01 e in the median, and by about 0.3 e at most, in perchlorates, where our DFT code's match a calculation with all the electrons."}, "notes": ["A Bader charge is not an oxidation state: in a salt it's usually smaller, and in an alloy it also counts how the atoms share the space.", "Our own script averages the atoms' charges, and gives any maximum of the density on a bond between two like atoms of a non-metal or metalloid to those atoms.", "The remaining notes are on the crystal's structure and ground state.", "In our tests on five chlorides and bromides, the gap in r²SCAN with a U was up to 1.5 eV too narrow. We have tested no fluoride, whose gap may be several eV too narrow.", "r²SCAN+U+rVV10 can choose the wrong magnetic order, or give one to a crystal that really has none."], "caution": "The crystal's structure or ground state is in some doubt; see the notes after the results.", "values": {"mean_charges_e": {"Cr": 1.66, "B": 2.52, "F": -0.84}, "mean_basin_volumes_Å3": {"Cr": 11.3, "B": 1.0, "F": 13.8}}, "structure": {"cell": {"a": 9.531, "b": 5.623, "c": 4.85, "beta": 106.05}, "sites": [["Cr", "2a", 0, 0, 0], ["B", "4i", 0.1995, 0, 0.6711], ["F", "4i", 0.1605, 0, 0.3599], ["F", "4i", 0.3466, 0, 0.77], ["F", "8j", 0.1321, 0.1974, 0.76]], "relaxed_in": "r²SCAN+U+rVV10 (U = 1 eV on Cr)", "starting_structure": "a calculated one from the Alexandria database"}, "ground_state": {"method": "r²SCAN+U+rVV10", "program": "our DFT code", "energy_above_hull_meV_per_atom": 38, "magnetic_order": "antiferromagnetic", "kind_of_order_is_decided_in_this_method": false}, "notes_on_the_results": {"notes": ["The remaining notes are on the crystal's structure and ground state.", "The crystal lies 38 meV per atom above another structure of this formula, one from our own calculations in space group C2/m too but with its atoms arranged differently.", "The magnetic order is undecided, since the lowest states are too close to rank with confidence.", "The gap depends on the order: in r²SCAN+U+rVV10 and on the same k-points, another state, with a net moment of 4.0 μB per formula unit, has a gap that is 0.05 eV narrower."]}, "run_times": {"this_property": ["Our DFT code, r²SCAN+U+rVV10 single point with Bader charges (22 atoms, 192 k-points, spin-polarised): 31 s on 16 vCPUs (AMD EPYC)."]}}